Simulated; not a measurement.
{"formula": "Sc5As4P", "space_group": "I4/m", "property": "plasma frequency and Fermi velocity", "method": {"name": "r²SCAN", "program": "The DFT code and BoltzTraP2 26.3.1", "known_error": "In our tests on 28 metals, its plasma frequencies missed the measured ones by 13% in the median and were mostly too high, most of all in the magnets Fe and FeSn, at 1.7 and 2.6 times the measured."}, "notes": ["BoltzTraP2 interpolated the bands from 168 irreducible k-points. The sums over the Fermi surface are at 300 K, without spin–orbit coupling. The plasma frequency is Drude's, unscreened. All electrons are taken to have one mean free path λ, which isn't calculated. Correlations that make electrons heavier are left out."], "structure": {"cell": {"a": 8.605, "c": 5.447}, "sites": [["Sc", "2a", 0, 0, 0], ["Sc", "8h", 0.2047, 0.4013, 0], ["As", "8h", 0.0987, 0.6997, 0], ["P", "2b", 0, 0, 0.5]], "relaxed_in": "r²SCAN", "starting_structure": "a calculated one from the Alexandria database"}, "values": {"plasma_frequency_eV": 2.64, "rms_fermi_velocity_1e5_m_per_s": 7.23, "resistivity_times_mean_free_path_1e-16_ohm_m2": 51.8, "lowest_plasma_frequency_eV": 2.61, "highest_plasma_frequency_eV": 2.65, "resistivity_times_mean_free_path_along_best_axis_1e-16_ohm_m2": 51.2, "resistivity_times_mean_free_path_along_worst_axis_1e-16_ohm_m2": 53.1}, "ground_state": {"method": "r²SCAN", "program": "dft", "energy_above_hull_meV_per_atom": 4, "magnetic_order": "none"}, "notes_on_the_results": {"notes": ["The plasma frequency is 2.65 eV in the ab plane and 2.61 along c, with a root mean square of 2.64. On their own k-mesh, these sums have 0.10 states per eV and atom at the Fermi level.", "The resistivity times λ is 51.2 × 10⁻¹⁶ Ω m² in the ab plane and 53.1 along c, with a harmonic mean of 51.8."]}, "run_times": {"this_property": ["r²SCAN single point with band energies (10 atoms, 256 k-points, bands at 56 k-points): 20 s on 4 vCPUs (AMD EPYC).", "r²SCAN single point with band energies, 2 runs (10 atoms, 256 k-points): 12 s (bands at 168 k-points) and 14 s (bands at 320 k-points) on 16 vCPUs (AMD EPYC).", "BoltzTraP2, band interpolation and Boltzmann transport, 2 runs (10 atoms, 5 bands): 4 s (56 irreducible k-points) and 5 s (168 irreducible k-points) on 4 vCPUs (AMD EPYC).", "Together these used 8.9 vCPU-minutes."]}}